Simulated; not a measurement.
{"material": "Pb on ZnO(000-1)", "family": "contacts to zinc oxide and gallium oxide", "design": {"semiconductor": "ZnO", "face": "(000-1)", "contact": "Pb"}, "name": "Pb on ZnO(000-1)", "semiconductor": "ZnO", "semiconductor_face": "(000-1)", "contact": "Pb", "contact_structure": "fcc", "contact_space_group": "Fm-3m", "spin": "none, so any magnetic order is left out", "terminating_element": null, "segregated_element": null, "method": "Periodic cells of alternating semiconductor and contact, each with two interfaces and its own orientation of the contact, which takes the strain. The learned potential PET-MAD chose each cell's endings and arrangement. Our DFT code then relaxed all but the semiconductor's middle in r²SCAN (PAW, 480 eV). A barrier joins r²SCAN's Fermi level to the bulk's HSE06 band edges through the electrostatic potential in that middle, with spin–orbit coupling in the valence edge. It is the named face's, and the interface energy is the mean of that face's and the opposite one's. The interface energy is against the bulk semiconductor and the strained contact, whose strain energy is the learned potential's, at the chemical potentials given, which are in the middle of any range that is left free, and against the pure element for any added atoms. That with no reservoir has each cell at the potentials that favour it least, of those that the two crystals allow. A relaxation has settled once its forces are under 0.12 eV/Å and the next step promises under 0.03 eV, or once they are under 0.35 eV/Å and two steps have gained under 0.03 eV.", "check_against_measurements": {"summary": "This method failed its comparison with measurements on such contacts. Against published electron barriers of 28 contacts on ZnO and β-Ga₂O₃, it was 0.57 eV off (root mean square), and 0.28 eV too low on average. The difference between two contacts was 0.75 eV off, which is worse than the 0.25 eV of predicting none, as it makes barriers vary with the metal far more than measured ones do. Compounds and interface energies are unchecked. That comparison came before the search was made to favour stoichiometric faces, and a rerun of most of its cases was still worse than predicting none. The calculated gaps of ZnO and β-Ga₂O₃ are only 2.50 and 4.19 eV, against a measured 3.35 (as quoted in Allen's thesis, University of Canterbury, 2008) and 4.88 (as quoted by Mock et al., Physical Review B 96, 245205, 2017), so hole barriers are probably too low. So these values are this method's, and aren't known to be a real contact's.", "properties": {}}, "notes": ["with one cell, the barrier is that of the arrangement found, and another search could give a different one", "on this polar face the barrier is rough, as the potential's slope in the semiconductor's middle is followed in a straight line to the face", "every interface is clean and at 0 K; the search lets the outer 3 to 4 Å of each crystal mix, which for a reactive metal can take up most or all of the contact, as that may be only 11 Å thick", "the search is short and can miss the lowest arrangement, and the barriers have no image lowering or band bending", "the k-mesh is shifted to leave out the zone's centre, so states at a band's very edge aren't sampled; a negative barrier means that the Fermi level lies in the band, and its size is rough", "VASP supplied the band edges' small steps from the k-mesh to the true extrema, and the spin–orbit shift", "in choosing the cells, any more or less O than a stoichiometric face has was priced at whichever end of the semiconductor's range of chemical potentials favours it least", "the search could add or remove outer atoms, so the element that meets the contact needn't be the one that usually ends this face"], "caution": "Some of these results are doubtful; see the notes after them.", "electron_barrier_eV": 0.3, "hole_barrier_eV": 2.2, "hse06_band_gap_eV": 2.5, "interface_energy_J_per_m2": 0.58, "interface_energy_with_no_reservoir_J_per_m2": 0.94, "values_are": "means over the cells", "cells_without_a_result": 0, "barrier_standard_error_eV": 0.27, "barrier_standard_error_is": "from the 0.27 eV by which such a contact's cells usually scatter", "chemical_potentials_against_the_elements_eV": {"Zn": -1.64, "O": -1.64, "Pb": 0.0}, "cells": [{"contact_face": "(111)", "contact_strains_percent": [5.9, 5.9], "area_angstrom2": 36.3, "formula": "O36Pb17Zn35", "electron_barrier_eV": 0.3, "hole_barrier_eV": 2.2, "interface_energy_J_per_m2": 0.58, "rough_electron_barrier_at_the_opposite_face_eV": -0.15, "k_mesh": [6, 6, 1], "largest_force_eV_per_angstrom": 0.066, "relaxation_settled": true, "thickest_mixed_layer_angstrom": 0.0, "contact_atoms": 17, "contact_atoms_over_3.6_angstrom_from_the_semiconductors": 9, "structure_from_the_learned_potential": {"lattice_angstrom": [[6.478, 0.0, 0.0], [3.239, 5.61, 0.0], [1.003, -2.824, 38.074]], "species": ["Pb", "Pb", "Pb", "Pb", "O", "O", "O", "O", "Zn", "Zn", "Zn", "Zn", "Zn", "Zn", "O", "O", "O", "O", "Zn", "Zn", "Zn", "Zn", "Zn", "O", "O", "O", "O", "Zn", "Zn", "Zn", "Zn", "O", "O", "O", "O", "Zn", "Zn", "Zn", "Zn", "O", "O", "O", "O", "Zn", "Zn", "Zn", "Zn", "O", "O", "O", "O", "Zn", "Zn", "Zn", "Zn", "O", "O", "O", "O", "Zn", "Zn", "Zn", "Zn", "O", "O", "O", "O", "Zn", "Zn", "Zn", "Zn", "O", "O", "O", "O", "Pb", "Pb", "Pb", "Pb", "Pb", "Pb", "Pb", "Pb", "Pb", "Pb", "Pb", "Pb", "Pb"], "cartesian_positions_angstrom": [[5.996, -0.028, -13.59], [5.116, 3.239, -13.593], [1.9, 2.385, -13.598], [3.244, 0.009, -11.43], [3.24, 3.752, -10.116], [6.501, 3.729, -10.102], [1.595, 0.941, -10.107], [4.872, 0.976, -10.106], [1.631, 2.803, -10.735], [4.866, 2.832, -10.729], [3.228, 5.621, -10.73], [6.486, 3.76, -8.102], [1.631, 0.931, -8.104], [4.846, 0.94, -8.103], [1.623, 2.807, -7.525], [3.236, 5.62, -7.525], [4.865, 2.816, -7.525], [3.241, 0.007, -7.498], [3.24, 3.747, -8.098], [-0.001, 0.004, -5.523], [1.62, 2.806, -5.522], [3.239, 0.003, -5.504], [4.86, 2.809, -5.522], [4.86, 0.941, -4.919], [6.48, 3.742, -4.918], [1.618, 0.938, -4.918], [3.24, 3.744, -4.922], [4.858, 0.935, -2.929], [6.478, 3.74, -2.929], [1.619, 0.935, -2.929], [3.239, 3.74, -2.929], [0.0, 0.0, -2.296], [1.619, 2.805, -2.296], [3.239, 0.0, -2.296], [4.858, 2.805, -2.296], [0.0, 0.0, -0.316], [1.619, 2.805, -0.316], [3.239, 0.0, -0.316], [4.858, 2.805, -0.316], [4.858, 0.935, 0.316], [6.478, 3.74, 0.316], [1.619, 0.935, 0.316], [3.239, 3.74, 0.316], [4.858, 0.935, 2.296], [6.478, 3.74, 2.296], [1.619, 0.935, 2.296], [3.239, 3.74, 2.296], [0.0, 0.0, 2.929], [1.619, 2.805, 2.929], [3.239, 0.0, 2.929], [4.858, 2.805, 2.929], [-0.002, -0.004, 4.9], [1.617, 2.801, 4.9], [3.236, -0.004, 4.9], [4.856, 2.801, 4.9], [4.856, 0.931, 5.539], [6.476, 3.736, 5.539], [1.617, 0.932, 5.538], [3.237, 3.736, 5.539], [4.855, 0.927, 7.507], [1.616, 0.928, 7.506], [6.475, 3.732, 7.508], [3.235, 3.731, 7.508], [6.474, 5.603, 8.152], [1.616, 2.798, 8.154], [9.714, 5.602, 8.151], [4.856, 2.798, 8.152], [6.472, 5.598, 10.116], [1.614, 2.792, 10.119], [3.236, 5.599, 10.115], [4.854, 2.794, 10.117], [3.234, 3.729, 10.761], [6.473, 3.73, 10.765], [1.615, 0.924, 10.768], [4.854, 0.923, 10.763], [1.631, 0.921, 13.143], [4.852, 0.92, 13.129], [6.482, 3.705, 13.137], [3.241, 3.741, 13.13], [6.419, 0.814, 16.471], [6.381, 4.802, 16.467], [3.271, 2.674, 16.48], [7.475, 2.82, 18.838], [4.25, 4.586, 19.093], [4.314, 0.888, 19.162], [8.568, 4.416, 21.885], [1.965, 1.008, 21.821], [5.556, 2.826, 21.887]]}, "structure_relaxed_in_r2scan": {"lattice_angstrom": [[6.478, 0.0, 0.0], [3.239, 5.61, 0.0], [1.043, -2.981, 37.723]], "species": ["Pb", "Pb", "Pb", "Pb", "O", "O", "O", "O", "Zn", "Zn", "Zn", "Zn", "Zn", "Zn", "O", "O", "O", "O", "Zn", "Zn", "Zn", "Zn", "Zn", "O", "O", "O", "O", "Zn", "Zn", "Zn", "Zn", "O", "O", "O", "O", "Zn", "Zn", "Zn", "Zn", "O", "O", "O", "O", "Zn", "Zn", "Zn", "Zn", "O", "O", "O", "O", "Zn", "Zn", "Zn", "Zn", "O", "O", "O", "O", "Zn", "Zn", "Zn", "Zn", "O", "O", "O", "O", "Zn", "Zn", "Zn", "Zn", "O", "O", "O", "O", "Pb", "Pb", "Pb", "Pb", "Pb", "Pb", "Pb", "Pb", "Pb", "Pb", "Pb", "Pb", "Pb"], "cartesian_positions_angstrom": [[6.005, -0.284, -13.535], [5.239, 3.144, -13.544], [1.867, 2.327, -13.633], [3.246, 0.03, -11.468], [3.233, 3.754, -10.113], [6.506, 3.718, -10.125], [1.596, 0.934, -10.102], [4.873, 0.979, -10.111], [1.634, 2.79, -10.771], [4.86, 2.833, -10.752], [3.232, 5.63, -10.753], [6.485, 3.757, -8.15], [1.627, 0.929, -8.131], [4.841, 0.941, -8.137], [1.618, 2.806, -7.514], [3.23, 5.62, -7.514], [4.862, 2.818, -7.52], [3.24, 0.002, -7.497], [3.234, 3.748, -8.123], [-0.0, 0.007, -5.533], [1.621, 2.809, -5.534], [3.242, 0.004, -5.521], [4.862, 2.812, -5.538], [4.86, 0.944, -4.907], [6.48, 3.742, -4.906], [1.619, 0.94, -4.907], [3.24, 3.745, -4.91], [4.858, 0.935, -2.929], [6.478, 3.74, -2.929], [1.619, 0.935, -2.929], [3.239, 3.74, -2.929], [0.0, 0.0, -2.296], [1.619, 2.805, -2.296], [3.239, 0.0, -2.296], [4.858, 2.805, -2.296], [0.0, 0.0, -0.316], [1.619, 2.805, -0.316], [3.239, 0.0, -0.316], [4.858, 2.805, -0.316], [4.858, 0.935, 0.316], [6.478, 3.74, 0.316], [1.619, 0.935, 0.316], [3.239, 3.74, 0.316], [4.858, 0.935, 2.296], [6.478, 3.74, 2.296], [1.619, 0.935, 2.296], [3.239, 3.74, 2.296], [0.0, 0.0, 2.929], [1.619, 2.805, 2.929], [3.239, 0.0, 2.929], [4.858, 2.805, 2.929], [0.002, 0.002, 4.908], [1.621, 2.808, 4.91], [3.241, 0.0, 4.909], [4.861, 2.806, 4.91], [4.859, 0.936, 5.533], [6.479, 3.741, 5.535], [1.621, 0.937, 5.529], [3.241, 3.743, 5.53], [4.856, 0.931, 7.514], [1.617, 0.936, 7.508], [6.477, 3.741, 7.518], [3.24, 3.747, 7.51], [6.474, 5.612, 8.139], [1.624, 2.807, 8.127], [9.718, 5.614, 8.143], [4.855, 2.804, 8.131], [6.463, 5.626, 10.12], [1.645, 2.802, 10.106], [3.255, 5.626, 10.127], [4.845, 2.8, 10.107], [3.246, 3.753, 10.754], [6.482, 3.734, 10.692], [1.623, 0.952, 10.776], [4.855, 0.934, 10.748], [1.604, 1.107, 13.225], [4.838, 0.893, 13.123], [6.473, 3.68, 13.014], [3.266, 3.887, 13.152], [6.484, 0.816, 16.372], [6.15, 4.958, 16.287], [3.316, 2.515, 16.394], [7.303, 3.105, 18.597], [4.182, 4.53, 18.869], [4.379, 0.734, 18.904], [8.708, 4.082, 21.745], [1.863, 0.973, 21.577], [5.63, 2.653, 21.698]]}}], "notes_on_the_results": {"notes": ["at electron barriers under 0.37 eV the Fermi level is inside r²SCAN's own conduction band, whose electrons may hold the barrier up", "the search could add or remove atoms at the chemical potentials given, as if from a reservoir, and the interface energy includes what that gained; had the two crystals been their only source, with pure elements left over, the same cells would give 0.94 J/m², or less if those elements reacted in turn"]}, "run_times": ["structure search with the learned potential PET-MAD (88 atoms): 245 s on 16 vCPUs (Intel Xeon).", "r²SCAN relaxation in our DFT code (88 atoms): 86 s on 16 vCPUs (Intel Xeon).", "r²SCAN single point in our DFT code (88 atoms): 357 s on 16 vCPUs (Intel Xeon)."]}